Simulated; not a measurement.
{"film": "amorphous Al₃O₃N", "guest": "Sc", "method": "Plane-wave PAW DFT in our DFT code, at Γ, in fixed periodic cells with one added atom of the guest. Many starts were proposed by a learned potential, and r²SCAN found every structure here, with a cutoff of 330 eV, coarse grids and a held total spin. Energies are single points at those structures, with a free spin and the program's search for lower electronic states, in r²SCAN, r²SCAN+rVV10 and PBEsol at 570 eV, and in HSE06 and DD-PBE0 at 510 eV. (The cutoffs are smooth, and the program's warnings quote their upper ends, 10% higher.) Another method may prefer another site, spin or path than r²SCAN's. DD-PBE0 is PBE0 with 1/ε∞ of exact exchange, here 0.31. A full shell with a wide gap was tested for a magnetic state only in r²SCAN. There is no spin–orbit coupling, and no thermal or zero-point term. A cell's highest filled and lowest empty Kohn–Sham levels are given where they lie at the guest, shifted for its images, which can put them outside the gap.", "cells": "The film is modelled by 6 periodic cells, with no surface, which were chosen from 12 for a low energy and a wide gap. First the learned potential PET-MAD-S 1.6 quenched them from the melt at a median rate of about 60 K/ps, with springs to keep hot anions from pairing. r²SCAN, in an earlier build of our DFT code, then aged each by keeping whichever of over 100 local disturbances lowered it, and r²SCAN+rVV10 relaxed it to zero stress. This record uses 2 of them.", "check_against_measurements": "We found no measured energy of solution or charge level to check these against. Ten ions' bonds in silica, two silicate glasses and As₂Se₃ were a mean of 3.7% from those in X-ray absorption, and mostly too long, which missed our mark of 3%. The measured ions have compensating charges nearby, which these lack, and six are in a glass of another composition.", "known_errors": "Cells scatter by a median 0.14 eV, and in 10 trials another seed's first search moved the stablest energy by a mean of 0.15 eV (each about 6% of a typical one), and at worst by 0.65 eV. In cells four times as large, 9 energies at charge +1 moved by a mean of 0.02 eV (about 1%), 16 at +2 by 0.10 eV (2%), and 10 at higher charges by 0.25 eV (5%), and at worst by 0.53 eV. About a tenth of charged sites have a potential that is centred away from the guest, and can be further off. VASP's r²SCAN, at the same structures, differed from 21 energies of solution by a mean of 0.04 eV (1.5%). A search twice as hard found a site over 0.1 eV lower for 16 of 81 charges, and ended that much higher for 3. Real films have rarer and deeper sites, and other defects, than a few small cells do, and their density may differ.", "film_alone": {"atoms_in_a_cell": {"Al": 48, "N": 16, "O": 48}, "density_g_per_cm3": 3.19, "r²SCAN_permittivity_at_Γ_as_a_median_of_three_cells": {"static": 8.93, "optical": 3.19}, "gap_at_Γ_eV": {"r²SCAN": 3.8, "r²SCAN+rVV10": 3.74, "PBEsol": 3.14, "HSE06": 4.7, "DD-PBE0": 5.99}}, "definitions": "An energy of solution is that of moving one atom from its own crystal (hcp Sc, relaxed in each semilocal method on a dense mesh), or from the vacuum, to the lowest site found in a cell. Any electrons go to or from the middle of that method's gap. A real contact sets another Fermi level, and each eV higher adds the charge × 1 eV, so a negative energy needn't mean that the metal dissolves. A charge is the whole cell's, and needn't be the guest's oxidation state. Its images are corrected by Kumagai and Oba's scheme. Charges from 0 to +3 were tried. A learned potential relaxed over 100 starts in a cell, in its voids and its bonds, and at each charge r²SCAN relaxed the lowest few and some others. The guest replaces no atom, so a slow reaction with the film could end lower. A charge has values only if r²SCAN leaves no loose electron, hole or spin in the film in at least half of the cells, though the film's own bonds may take up or give a pair of electrons. A level under 0 or over the gap lies in a band. Two of the film's atoms count as bonded up to 0.33 Å over their covalent radii's sum, unless both are Si, Ge, B or P and they share two or more N, O or C neighbours. A bond is listed as broken or made only if their distance also changes by over 0.5 Å, and a metal's contacts with metals, Si or Ge aren't listed.", "stablest_charge_at_mid-gap": {"r²SCAN": "+3", "r²SCAN+rVV10": "+3", "PBEsol": "+3", "HSE06": "+3", "DD-PBE0": "+3"}, "its_mean_energy_of_solution_eV": {"from_its_crystal": {"r²SCAN": -2.68, "r²SCAN+rVV10": -2.93, "PBEsol": -2.96}, "from_the_free_atom": {"r²SCAN": -6.69, "r²SCAN+rVV10": -7.12, "PBEsol": -7.49, "HSE06": -7.01, "DD-PBE0": -7.28}}, "references'_moments_μB": {"the_free_atom": 1.0, "an_atom_of_its_crystal": {"r²SCAN": 0.7, "r²SCAN+rVV10": 0.7, "PBEsol": 0.0}}, "mean_charge_levels_over_the_valence_edge_eV": {"r²SCAN": {"+3/0": 3.13}, "r²SCAN+rVV10": {"+3/0": 3.12}, "PBEsol": {"+3/0": 2.78}, "HSE06": {"+3/0": 3.81}, "DD-PBE0": {"+3/0": 4.55}}, "methods_agree_on": {"the_stablest_charge": true, "the_sign_from_its_crystal": true, "the_sign_from_the_free_atom": true}, "by_charge": {"0": {"mean_from_its_crystal_eV": {"r²SCAN": 1.01, "r²SCAN+rVV10": 0.82, "PBEsol": 0.66}, "mean_from_the_free_atom_eV": {"r²SCAN": -3.0, "r²SCAN+rVV10": -3.38, "PBEsol": -3.87, "HSE06": -2.64, "DD-PBE0": -2.63}, "r²SCAN_lowest_sites": {"cell 1": {"from_its_crystal_eV": 0.98, "film's_bonds_changed": {"broken": {"Al–O": 5, "Al–N": 2}, "made": {"Al–N": 1, "Al–O": 5}}, "neighbours_Å": "O 1.97, O 2.08, O 2.11, O 2.23, N 2.27, O 2.39, O 2.40", "guest's_Bader_charge_e": 2.05, "cell's_moment_μB": 1.0, "atoms_within_3.6_Å_of_the_guest_xyz": "O 0.04 -1.96 -0.19; O 1.99 0.54 0.27; O -1.62 0.63 -1.20; O -0.44 1.95 0.98; N -1.88 -0.63 1.11; O 0.55 1.94 -1.29; O 1.20 -0.52 -2.01; Al -2.66 0.81 0.28; Al -1.77 -2.22 0.17; Al 2.38 0.74 -1.48; Al 1.16 2.70 0.34; Al -1.25 2.58 -0.83; Al 1.30 -2.38 -1.41; O 1.37 0.63 2.86; O -0.06 -1.82 2.87; O -2.23 -2.05 -1.55; Al 3.00 -0.17 1.65; Al 0.08 -0.60 -3.42; O 2.35 -2.00 1.60; Al -1.19 1.95 2.65; Al -1.75 -1.19 2.84"}, "cell 2": {"from_its_crystal_eV": 1.04, "film's_bonds_changed": {"broken": {"Al–O": 5}, "made": {"Al–O": 5}}, "neighbours_Å": "O 2.02, O 2.19, N 2.28, O 2.43, O 2.52, N 2.67", "cell's_moment_μB": 1.0, "guest's_Hirshfeld_moment_μB": 0.58, "highest_filled_level": {"over_the_film's_valence_edge_eV": 3.42, "share_on_the_guest": 0.55}, "atoms_within_3.6_Å_of_the_guest_xyz": "O -1.65 0.17 1.16; O 0.72 -0.49 2.01; N 1.25 1.37 -1.33; O -0.66 -2.00 -1.21; O -1.64 1.41 -1.28; N 2.23 -1.45 -0.20; Al -0.22 2.51 -0.97; Al -0.90 -0.30 2.68; Al 2.52 0.03 -1.33; Al 0.88 -2.76 -0.44; Al -2.95 0.87 0.00; Al 2.33 -1.16 1.73; Al -2.34 -2.42 -0.20; O -0.45 -0.09 -3.35; O -3.19 -0.92 -0.65; O 2.42 2.23 0.84"}}}, "+3": {"mean_from_its_crystal_eV": {"r²SCAN": -2.68, "r²SCAN+rVV10": -2.93, "PBEsol": -2.96}, "mean_from_the_free_atom_eV": {"r²SCAN": -6.69, "r²SCAN+rVV10": -7.12, "PBEsol": -7.49, "HSE06": -7.01, "DD-PBE0": -7.28}, "r²SCAN_lowest_sites": {"cell 1": {"from_its_crystal_eV": -2.33, "charge_correction_in_that_eV": 1.51, "film's_bonds_changed": {"broken": {"Al–O": 11, "Al–N": 3}, "made": {"Al–N": 2, "Al–O": 10}}, "neighbours_Å": "O 2.00, O 2.01, N 2.15, O 2.20, O 2.21, O 2.52, O 2.52", "guest's_Bader_charge_e": 2.07, "cell's_moment_μB": 0, "highest_filled_level": {"over_the_film's_valence_edge_eV": -1.28, "share_on_the_guest": 0.03}, "atoms_within_3.6_Å_of_the_guest_xyz": "O -1.42 0.61 -1.28; O 0.34 -1.97 -0.15; N -1.70 -0.80 1.05; O -0.34 1.99 0.87; O 2.08 0.68 0.34; O 0.75 1.99 -1.35; O 1.44 -0.48 -2.02; Al -1.08 2.33 -0.98; Al -1.43 -2.35 0.08; Al 1.29 2.73 0.31; Al 2.57 0.78 -1.43; Al 1.56 -2.32 -1.44; O -1.89 -2.09 -1.65; Al -1.43 -1.16 2.77; O 0.28 -1.66 2.88; Al 2.81 0.04 1.89; Al -1.03 2.03 2.52; O 1.55 0.81 2.96; Al -2.60 -0.36 -2.21; Al 0.36 -0.56 -3.46; O 2.68 -1.79 1.59"}, "cell 2": {"from_its_crystal_eV": -3.02, "charge_correction_in_that_eV": 1.76, "film's_bonds_changed": {"broken": {"Al–O": 7, "Al–N": 1}, "made": {"Al–O": 5}}, "neighbours_Å": "O 2.03, O 2.08, N 2.15, O 2.17, O 2.30, O 2.57", "guest's_Bader_charge_e": 2.1, "cell's_moment_μB": 0, "atoms_within_3.6_Å_of_the_guest_xyz": "O -1.85 0.74 0.41; O 1.41 0.03 1.53; N 0.48 -2.09 0.14; O 1.29 0.94 -1.47; O -0.13 2.28 0.24; O -1.61 -0.79 -1.83; Al 0.22 2.32 -1.52; Al 1.28 -1.76 1.82; O -0.36 -1.33 2.75; Al 1.74 -2.28 -1.22; Al -3.10 -0.32 -0.22; Al 1.42 1.45 2.55; Al -1.89 2.53 0.89; N -2.68 -2.02 0.44; O -0.95 1.84 -2.71; O 0.75 -1.97 -2.70; O 3.11 -1.10 -1.07; Al -1.91 -2.56 -1.42; Al 2.91 0.43 -1.95; Al -1.23 0.15 -3.32; Al -1.98 -1.95 2.22"}}}}, "charges_with_no_value": {"+1": "In r²SCAN an electron lies in the film, away from the guest, in most or all of the cells.", "+2": "In r²SCAN an electron lies in the film, away from the guest, in most or all of the cells."}, "doubts": ["Some of these results are doubtful; see the notes after them."], "notes_on_the_results": {"doubts": ["At charge 0 in cell 1, in r²SCAN, r²SCAN+rVV10, PBEsol, HSE06 and DD-PBE0, an electron lies in the film, away from the guest."]}, "run_times": ["the guest's starting places, by geometry alone, 2 runs: 5 to 6 s each on 4 vCPUs (AMD EPYC 9755).", "relaxations with a learned potential, and not DFT, 16 runs (113 atoms): 8 to 35 s each on one shared H100.", "relaxations at each charge, in r²SCAN at the searches' cutoff, in our DFT code, 2 runs (113 atoms): 45 to 105 s each on one H100.", "single points in r²SCAN, then r²SCAN+rVV10, then PBEsol, with the search for lower states, in our DFT code, 8 runs (112 to 113 atoms): 37 to 214 s each on 8 vCPUs (AMD EPYC, AMD EPYC 9755).", "single points in HSE06, then DD-PBE0, with the search for lower states, in our DFT code, 2 runs (112 atoms): 12 to 13 s each on one H200.", "relaxations at each charge, in r²SCAN at the searches' cutoff, in our DFT code, 2 runs (113 atoms): 308 to 939 s each on 4 vCPUs (AMD EPYC 9755).", "single points in HSE06, then DD-PBE0, with the search for lower states, in our DFT code, 6 runs (113 atoms): 14 to 38 s each on one H100.", "relaxations of the film with the guest taken out, in r²SCAN at the searches' cutoff, in our DFT code, 2 runs (112 atoms): 261 to 268 s each on 4 vCPUs (AMD EPYC 9755).", "single points in r²SCAN, with the search for lower states, in our DFT code, 2 runs (112 atoms): 107 to 117 s each on 8 vCPUs (AMD EPYC 9755).", "the free atom in r²SCAN, in our DFT code (1 atoms): 70 s on 8 vCPUs (AMD EPYC).", "the free atom in r²SCAN+rVV10, in our DFT code (1 atoms): 98 s on 8 vCPUs (AMD EPYC).", "the free atom in PBEsol, in our DFT code (1 atoms): 54 s on 8 vCPUs (AMD EPYC).", "the free atom in HSE06, in our DFT code (1 atoms): 101 s on 8 vCPUs (AMD EPYC).", "the free atom in DD-PBE0, in our DFT code (1 atoms): 178 s on 8 vCPUs (AMD EPYC 9755).", "the guest's own crystal, relaxed in r²SCAN, in our DFT code (2 atoms): 36 s on 8 vCPUs (AMD EPYC).", "the guest's own crystal, relaxed in r²SCAN+rVV10, in our DFT code (2 atoms): 35 s on 8 vCPUs (AMD EPYC).", "the guest's own crystal, relaxed in PBEsol, in our DFT code (2 atoms): 18 s on 8 vCPUs (AMD EPYC)."]}